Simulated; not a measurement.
{"step": "HCOOH* → CHOH* + O*", "covered_by": "tmm*, 3 in the cell, or 2.2 a nm²", "abbreviations": {"tmm": "trimethylenemethane, C4H6"}, "face": "Ru(10-15)", "about": "Part of a network of reactions for the thermal atomic layer deposition of Ru on itself. The slab was cut from the crystal at rev-vdW-DF2's lattice (a = 2.711, c = 4.276 Å), and is 7.2 Å thick, with its lowest 50% of atoms held. It has narrow (0001) terraces, between steps of both close-packed sorts. In rev-vdW-DF2's tests of this slab with Cl, CO and an adatom, a finer k-mesh than the energies' moved an energy of adsorption by up to 0.01 eV (0.6%), a wider cell (where the site was the same) by 0.01 eV (0.6%), and more held layers by 0.13 eV (7.0%), where the percentages are of those energies' mean size.", "method": "Plane-wave PAW DFT in our DFT code. rev-vdW-DF2 made the structures and vibrations, from starts that learned potentials proposed, and r²SCAN+rVV10, optB88-vdW and RPBE are single points on those structures. optB88-vdW is close kin to rev-vdW-DF2, so their agreement shows little. RPBE has no dispersion, so it binds large fragments too weakly, to the slab and to each other. A star marks what is adsorbed. Energies are electronic, with no zero-point energy unless they say so. PET-MAD ran with D3 dispersion. The slab is Ru80, with its lowest 40 atoms held, in a cell of 1.35 nm² by 22.5 Å, with a dipole correction. Its k-mesh is 2×2 shifted for structures and 3×3 for energies, which are extrapolated from a Gaussian smearing of 0.2 eV. Each energy had a search for lower electronic states. rev-vdW-DF2's also tested for a magnet, and the other methods have spin only where it found one. In a bond or a structure the slab's atoms are marked (s) and the layer's (l), and z is from the slab's highest atom under the layer alone. Atoms count as bonded within 1.22 times the sum of their covalent radii plus 0.1 Å, and hollows of different stacking aren't told apart. Wavenumbers are with the slab held still, so by the reduced mass the stretch of a bond to one of its atoms is too low, by up to about half where that atom is much the lighter. The layer is held still too, so the stretch of a heavy atom's bond to one of its light atoms can be several times too low. The layer's copies are spectators, and whatever the equation names is added to them. Every structure has that same count, which stay whole on the slab but are arranged anew, and its energy is taken against the layer alone, as its own search arranged it, which needn't be the lowest way. What is added can squeeze the spectators into the rest of a small cell, which can cost more than on a wide face at this coverage. Only a metal atom that is added, bare or in a complex, may bond to spectators, and not if one of its ligands is their like. Any other bond to one counts as another species, and so as another step. Whether such a layer would form, or last at a process's temperature, isn't tested here. Each reactant and product is at its lowest found, in a cell of its own with the whole layer.", "the_layer_alone_in_rev-vdW-DF2": {"copies_by_their_bonds": {"C to 1 Ru (×4)": 2, "C to 1 Ru (×3)": 1}}, "search": "The learned potential PET-MAD began 18 scans and 40 guesses with the bonds half made, tried tops in 64 further arrangements of the spectators, and refined the lowest. A further search put DFT's top on the clean face among the spectators. DFT tried only the lowest few paths, and a lower one may exist. Moves between sites, of the spectators too, are taken to be faster than the step.", "known_errors": ["Against 15 barriers of small molecules on Ru, Rh, Ir and NiAl, derived from measurements (three are those of functionals that match molecular beams, one of them RPBE), the mean absolute error was 0.41 eV (46% of the mean size) in rev-vdW-DF2, 0.50 (55%) in r²SCAN+rVV10, 0.35 (39%) in optB88-vdW and 0.16 (18%) in RPBE. On average rev-vdW-DF2 put the 7 from the gas 0.56 eV (77%) too low, the 5 splittings on the surface 0.29 eV (31%) too low and the 3 recombinations 0.28 eV (22%) too high. In rev-vdW-DF2, 29 differences between them of over 0.2 eV (0.87 on average) were 58% off, and 86% had the right sign. So rev-vdW-DF2 missed our pass mark (0.2 eV and 25%, with differences under 50% off and 85% right in sign). RPBE met it. Trends between faces are barely tested. No measured case had a halogen, a precursor or a large ligand, or was on Mo or a silicide.", "That check is of clean faces. Among spectators only two values were checked, water's binding among O on Ru and CO's barrier to burning among O on Rh (with 0.44 of a layer, against the measured 0.5), and the mean absolute error was 0.18 eV (20% of the mean size) in rev-vdW-DF2, 0.33 (37%) in r²SCAN+rVV10, 0.18 (21%) in optB88-vdW and 0.27 (30%) in RPBE. These are too few for a pass.", "A lower arrangement may exist. A fragment that is no step's reactant has seldom had such a start.", "Of 161 random states and tops on covered faces, a search twice as long from another seed found one lower by over 0.1 eV for 29 (18%), by 1.12 eV at most, and only a higher one for 25. It found one for 1 of the 2 that had none.", "In 14 random cases with no spin in the narrower cells, VASP's r²SCAN+rVV10 gave the saddles' heights over their two ends within 0.008 eV of this program's on average (1.0% of their mean size), and 0.04 eV at worst."], "outcome": "The top is a saddle that was converged on DFT's forces, with a negative curvature along its mode. DFT relaxations from its two sides gave the structures before and after it. Those could stop at 0.05 eV/Å, so either may be a shelf and no true minimum.", "top_above_the_reactants_eV": {"covered": {"rev-vdW-DF2": 0.78, "r²SCAN+rVV10": 0.88, "optB88-vdW": 0.74, "RPBE": 0.72, "range": "0.16 eV, 21% of their mean size (0.14 eV without RPBE)"}, "clean": {"rev-vdW-DF2": 0.75, "r²SCAN+rVV10": 0.86, "optB88-vdW": 0.74, "RPBE": 0.87}}, "top_above_the_free_molecule_eV": {"covered": {"rev-vdW-DF2": -0.49, "r²SCAN+rVV10": -0.65, "optB88-vdW": -0.55, "RPBE": 0.34, "range": "0.99 eV, 195% of their mean size (0.16 eV without RPBE)", "signs": "differ, but only by RPBE's"}, "clean": {"rev-vdW-DF2": -0.56, "r²SCAN+rVV10": -0.74, "optB88-vdW": -0.55, "RPBE": 0.35}}, "top_above_the_products_eV": {"covered": {"rev-vdW-DF2": 1.46, "r²SCAN+rVV10": 1.56, "optB88-vdW": 1.41, "RPBE": 1.39, "range": "0.17 eV, 12% of their mean size (0.15 eV without RPBE)"}, "clean": {"rev-vdW-DF2": 1.34, "r²SCAN+rVV10": 1.44, "optB88-vdW": 1.33, "RPBE": 1.44}}, "reaction_energy_eV": {"covered": {"rev-vdW-DF2": -0.67, "r²SCAN+rVV10": -0.69, "optB88-vdW": -0.67, "RPBE": -0.67, "range": "0.02 eV, 3% of their mean size (0.02 eV without RPBE)", "signs": "agree"}, "clean": {"rev-vdW-DF2": -0.59, "r²SCAN+rVV10": -0.57, "optB88-vdW": -0.59, "RPBE": -0.57}}, "rise_of_the_top_from_the_clean_face_eV": {"rev-vdW-DF2": 0.06, "r²SCAN+rVV10": 0.08, "optB88-vdW": 0.0, "RPBE": -0.01, "range": "0.09 eV, of values near zero (0.08 eV without RPBE)", "signs": "too near zero to tell"}, "rates": {"about": "By transition-state theory, at kT/h over the highest in free energy of the top and the two sides, with no tunnelling, diffusion or count of equivalent paths. Where two fragments meet, a constant is per site, and is to be multiplied by both coverages. The adsorbate's atoms vibrate harmonically on a rigid slab, with imaginary modes and those under 50 cm⁻¹ raised to that, which understates the entropy of what is loosely bound. They leave out the layer's own vibrations and the entropy of its arrangements.", "°C": [200, 300, 400], "forward": {"rev-vdW-DF2_zero_point_change_to_the_top_eV": -0.03, "rev-vdW-DF2_prefactor_over_the_top_at_300_°C_per_s": "2.9e+12", "log10_rate_constant_per_s": {"rev-vdW-DF2": [4.5, 5.9, 6.9], "r²SCAN+rVV10": [3.5, 5.1, 6.2], "optB88-vdW": [4.9, 6.2, 7.2], "RPBE": [5.1, 6.4, 7.4], "range": [1.6, 1.3, 1.2], "range_without_RPBE": [1.4, 1.1, 1.0]}}, "backward": {"rev-vdW-DF2_zero_point_change_to_the_top_eV": 0.02, "rev-vdW-DF2_prefactor_over_the_top_at_300_°C_per_s": "3.1e+12", "log10_rate_constant_per_s": {"rev-vdW-DF2": [-3.3, -0.5, 1.4], "r²SCAN+rVV10": [-4.4, -1.4, 0.6], "optB88-vdW": [-2.8, -0.1, 1.7], "RPBE": [-2.5, 0.1, 1.9], "range": [1.9, 1.5, 1.3], "range_without_RPBE": [1.6, 1.3, 1.1]}}, "from_the_gas": {"about": "Of an ideal gas that is trapped at every collision, and then either leaves or takes this step, on 15 sites a nm². It assumes a free way to where the path begins, which may be a ready hole in the layer, so the real chance may be orders of magnitude lower.", "collisions_per_site_and_s_at_10_Pa": [12000.0, 11000.0, 10000.0], "log10_chance_per_collision_if_the_way_in_is_free": {"rev-vdW-DF2": [-0.1, -0.4, -0.9], "r²SCAN+rVV10": [0.0, 0.0, -0.1], "optB88-vdW": [0.0, -0.2, -0.5], "RPBE": [-8.2, -7.5, -7.0], "range": [8.2, 7.5, 6.9], "range_without_RPBE": [0.1, 0.4, 0.8]}}}, "in_rev-vdW-DF2": {"apart": {"HCOOH*": "O to 1 Ru (×2); C to 1 Ru", "CHOH*": "C to 2 Ru", "O*": "O to 2 Ru"}, "along_the_path": {"before": {"eV_against_the_top_on_the_structures_mesh": -0.41, "parting_O1–C2_Å": 1.42, "bonded": "O to 2 Ru; C to 1 Ru"}, "top": {"eV_against_the_top_on_the_structures_mesh": 0.0, "parting_O1–C2_Å": 1.92, "bonded": "O to 2 Ru; C to 1 Ru"}, "after": {"eV_against_the_top_on_the_structures_mesh": -0.86, "parting_O1–C2_Å": 3.0, "bonded": "O to 2 Ru; C to 1 Ru"}}, "at_the_top": {"bonds_to_the_slab_Å": {"O1–Ru(s)": [1.99, 2.01], "C2–Ru(s)": [2.06]}, "own_bonds_Å": {"C2–H3": 1.1, "C2–O4": 1.34, "O4–H5": 0.99}, "bader_charge_e": -0.79, "bader_charges_e": {"O1": -0.84, "C2": 0.56, "H3": 0.05, "O4": -1.09, "H5": 0.52}, "work_function_eV": {"the_layer_alone": 4.27, "with_it": 4.44}, "wavenumbers_cm-1": "391i 110 127 247 282 389 487 503 597 980 1153 1176 1362 2994 3211", "to_the_nearest_spectators_Å": ["H3–H(l) 2.36", "H5–H(l) 2.38", "H5–H(l) 2.55"], "structure_Å": "O1 0.00 0.00 1.43; C2 1.91 0.15 1.32; H3 2.02 -0.75 1.95; O4 2.30 1.20 2.04; H5 2.39 1.96 1.41; Ru(s) -0.12 -1.41 0.00; Ru(s) -0.39 1.35 0.02; Ru(s) 1.87 0.18 -0.74; H(l) 4.18 -1.57 1.45; H(l) 4.04 3.62 1.84; H(l) 0.54 3.44 2.35"}}, "doubts": ["The barrier to getting through the layer from the gas has no estimate here, and may be what limits this step.", "Some of these results are doubtful; see the notes after them."], "notes_on_the_results": {"doubts": ["In rev-vdW-DF2 1 of 5 starts of HCOOH* didn't stay as they were. The lowest of those became COOH* + H*, 0.45 eV above the given state, which may be short-lived.", "In rev-vdW-DF2 1 of 5 starts of HCOOH* on the clean face didn't stay as they were. The lowest of those became COOH* + H*, 0.36 eV below the given state, which may be short-lived.", "The top is taken against the reactant's rearranged layer too."]}, "run_times": ["a search for a fragment's layers with the learned potential PET-MAD (160 atoms): 4,257 s on 16 vCPUs (AMD EPYC).", "anneals by molecular dynamics, and relaxations with a learned potential, and not DFT (110 atoms): 30 s on one shared H100.", "relaxations with a learned potential, and not DFT (110 atoms): 2 s on one shared H100.", "rev-vdW-DF2 relaxation of a slab in our DFT code, 5 runs (110 atoms): 142 to 487 s each on 16 vCPUs (AMD EPYC, Intel Xeon).", "rev-vdW-DF2 single point on a slab in our DFT code, with a search for lower electronic states, 6 runs (110 to 115 atoms): 64 to 1,672 s each on 16 vCPUs (AMD EPYC, Intel Xeon).", "a search for a fragment's poses with the learned potential PET-MAD (85 atoms): 499 s on 16 vCPUs (AMD EPYC).", "a search for a step's saddles with the learned potential PET-MAD, 3 runs (85 to 115 atoms): 368 to 719 s each on 16 vCPUs (AMD EPYC, Intel Xeon).", "a search for a fragment's poses among spectators with the learned potential PET-MAD (115 atoms): 485 s on 16 vCPUs (AMD EPYC).", "rev-vdW-DF2 search for a saddle and its ends in our DFT code, with the learned potential PET-MAD choosing the steps, 2 runs (115 atoms): 675 to 2,061 s each on 16 vCPUs (AMD EPYC, Intel Xeon).", "r²SCAN+rVV10 single point on a slab in our DFT code, with a search for lower electronic states, 3 runs (110 to 115 atoms): 245 to 807 s each on 16 vCPUs (AMD EPYC, Intel Xeon).", "optB88-vdW single point on a slab in our DFT code, with a search for lower electronic states, 3 runs (110 to 115 atoms): 61 to 216 s each on 16 vCPUs (AMD EPYC, Intel Xeon).", "RPBE single point on a slab in our DFT code, with a search for lower electronic states, 3 runs (110 to 115 atoms): 63 to 204 s each on 16 vCPUs (AMD EPYC, Intel Xeon).", "rev-vdW-DF2 force constants of an adsorbate by finite differences in our DFT code (115 atoms): 704 s on 16 vCPUs (AMD EPYC)."]}